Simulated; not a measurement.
{"formula": "AgTcO4", "space_group": "I4_1/a", "property": "Seebeck coefficient against doping and temperature", "of": {"carriers": "holes"}, "method": {"name": "Boltzmann equation at a constant relaxation time, on r²SCAN's bands with spin–orbit coupling", "program": "The DFT code and BoltzTraP2 26.3.1", "known_error": "In our only tests with gaps over 1 eV in r²SCAN, on three oxides and TiCoSb, whose gaps reach 2.2 eV, it fell short of all 14 measured coefficients, typically by a third."}, "notes": ["BoltzTraP2 interpolated the bands from 207 k-points that symmetry leaves distinct, and misses further points near the edges by about 1 meV.", "Each mass is that of one parabolic band with as many holes and the same conductivity or Seebeck coefficient.", "The values without an axis are for grains of all orientations side by side.", "While one sign of carrier conducts, the coefficient depends on how the relaxation time changes with energy, and not on its length. The second set of values has scattering in proportion to the density of states, which in doped crystals missed measurements by more, nearly always falling short, and sometimes had the wrong sign.", "Doping only moves the Fermi level in the static crystal's bands, which is crude at 10²¹ per cm³. Phonon drag and polarons are left out, and whether the crystal can be so doped or so heated isn't calculated.", "The remaining notes are on the crystal's structure and ground state.", "r²SCAN puts Cu's and Ag's filled d levels too high, so such a compound's gap is typically 0.8 to 1.5 eV too narrow, and can close."], "caution": "Some of these results are doubtful; see the notes after them.", "structure": {"origin_choice": 2, "cell": {"a": 5.292, "c": 11.596}, "sites": [["Ag", "4a", 0, 0.25, 0.125], ["Tc", "4b", 0, 0.25, 0.625], ["O", "16f", 0.1358, 0.0168, 0.7085]], "relaxed_in": "r²SCAN", "starting_structure": "a measured one from the Crystallography Open Database"}, "values": {"net_doping_per_cm3": [1e+18, 1e+19, 1e+20, 1e+21], "seebeck_coefficient_microvolt_per_K": {"300 K": [780, 582, 384, 188], "600 K": [829, 631, 432, 233], "900 K": [849, 660, 462, 263]}, "seebeck_coefficient_with_scattering_by_density_of_states_microvolt_per_K": {"300 K": [732, 534, 337, 155], "600 K": [817, 619, 421, 226], "900 K": [773, 652, 454, 256]}, "seebeck_coefficient_by_axis_microvolt_per_K": {"a": {"300 K": [782, 584, 385, 189], "600 K": [828, 629, 431, 231], "900 K": [847, 657, 458, 259]}, "c": {"300 K": [745, 547, 350, 164], "600 K": [867, 669, 472, 282], "900 K": [893, 728, 530, 335]}}, "conductivity_over_relaxation_time_1e18_per_ohm_m_s": {"300 K": [0.0073, 0.073, 0.73, 6.7], "600 K": [0.0047, 0.047, 0.47, 4.4], "900 K": [0.0035, 0.034, 0.34, 3.3]}, "conductivity_over_relaxation_time_by_axis_1e18_per_ohm_m_s": {"a": {"300 K": [0.011, 0.11, 1.1, 9.7], "600 K": [0.0068, 0.068, 0.67, 6.3], "900 K": [0.0049, 0.049, 0.49, 4.6]}, "c": {"300 K": [0.00082, 0.0082, 0.08, 0.64], "600 K": [0.00052, 0.0052, 0.052, 0.49], "900 K": [0.0005, 0.005, 0.05, 0.49]}}, "undoped_seebeck_coefficient_microvolt_per_K": {"900 K": -627}, "undoped_seebeck_coefficient_with_scattering_by_density_of_states_microvolt_per_K": {"900 K": -920}, "undoped_seebeck_coefficient_by_axis_microvolt_per_K": {"a": {"900 K": -586}, "c": {"900 K": -868}}, "undoped_conductivity_over_relaxation_time_1e18_per_ohm_m_s": {"900 K": 0.0006}, "undoped_conductivity_over_relaxation_time_by_axis_1e18_per_ohm_m_s": {"a": {"900 K": 0.00077}, "c": {"900 K": 0.00026}}, "undoped_carriers_of_each_sign_per_cm3": {"900 K": 3.1e+16}, "fermi_level_below_the_valence_band_top_eV": {"300 K": [-0.18, -0.12, -0.06, 0.01], "600 K": [-0.41, -0.29, -0.17, -0.05], "900 K": [-0.66, -0.48, -0.3, -0.12]}, "conductivity_mass_in_electron_masses": {"300 K": [3.8, 3.8, 3.9, 4.2], "600 K": [6.0, 6.0, 6.1, 6.4], "900 K": [8.2, 8.2, 8.2, 8.6]}, "seebeck_mass_in_electron_masses": {"300 K": [9.2, 9.2, 9.2, 8.7], "600 K": [6.7, 6.7, 6.7, 6.4], "900 K": [5.6, 5.6, 5.6, 5.4]}, "highest_power_factor_over_relaxation_time_1e10_W_per_m_K2_s": {"300 K": 24, "600 K": 24, "900 K": 23}, "doping_at_that_power_factor_per_cm3": {"300 K": 1e+21, "600 K": 1e+21, "900 K": 1e+21}, "seebeck_coefficient_at_that_power_factor_microvolt_per_K": {"300 K": 188, "600 K": 233, "900 K": 263}, "gap_of_these_bands_eV": 1.67}, "ground_state": {"method": "r²SCAN", "program": "dft", "energy_above_hull_meV_per_atom": 0, "magnetic_order": "none"}, "notes_on_the_results": {"notes": ["The bands have a gap of 1.67 eV, against a gap of 1.73 eV without spin–orbit coupling.", "Within 0.3 eV of their top, the valence bands have maxima at a point near k = (0.18, 0.33, 0.01) (4 valleys), at the zone-boundary point k = (0, 0, 1) (one valley, 0.11 eV lower) and at a point near k = (0, 0, 0.81) (one valley, 0.24 eV lower). Here k is in the reciprocal axes of the conventional cell. Valleys with a barrier of under 15 meV between them count as one.", "At 900 K and light doping, the undoped crystal's own electrons and holes shrink the second set's values, which then hang on the gap.", "The undoped values hang on the gap, and the coefficient above all on the assumption that electrons and holes have the same relaxation time. At 900 K they hold only for a perfect crystal, since a real one's defects can outnumber so few carriers. At 900 K the coefficient can be tens of μV/K off, since the sums count no state over 18 kT from the Fermi level. At 300 and 600 K the gap is too wide for the sums to give them.", "The highest power factor is sought among the dopings of 10¹⁷ to 10²¹ per cm³ that give the coefficient the carriers' own sign, and leave the Fermi level within 0.5 eV of the gap. At 300, 600 and 900 K it is still rising at one of those limits."]}, "run_times": {"this_property": ["r²SCAN+SOC single point with band energies, 2 runs (12 atoms, 75 k-points): 15 s (bands at 11 k-points) and 18 s (bands at 39 k-points) on 4 vCPUs.", "r²SCAN+SOC single point with band energies (12 atoms, 75 k-points, bands at 197 k-points): 3 s on one H100 GPU.", "BoltzTraP2, band interpolation and Boltzmann transport (12 atoms, 13 bands, 207 irreducible k-points): 7 s on 4 vCPUs (Intel Xeon).", "BoltzTraP2, band interpolation and search for valleys (12 atoms, 13 bands, 207 irreducible k-points): 3 s on 4 vCPUs (Intel Xeon).", "Together these used 2.9 vCPU-minutes and 3 s of an H100."]}}